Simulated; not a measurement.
{"formula": "Ti2Co2Ir2ZnIn", "space_group": "P-4m2", "property": "orbital make-up of the electronic states", "method": {"name": "r²SCAN, with Löwdin's projections of the states", "program": "our DFT code", "known_error": "In our tests on 61 crystals, our DFT code and VASP agreed within 0.05 eV on a centre and 1 point on a share nine times in ten, but another choice of orbitals often changes a share by 10 to 60% of itself, and typically moves a centre by 0.1 eV, or by 0.3 for an early metal's d and 0.7 for a metal's p."}, "notes": ["Our DFT code projects the states on free atoms' orbitals, made orthogonal by Löwdin's method, and our own script averages over energy, so counts and shares are approximate.", "A shell's centre is the mean energy of the middle 80% of its filled states, over all its element's atoms, and its marks are the means around their 10% and 90% points. Its count includes its share of the bonds, so a formally empty shell has one too.", "In our tests against measurement (in arXiv:1505.05245 and arXiv:2007.11150), r²SCAN put the d states of Zn and Cd 1.6 to 3.2 eV too high.", "Energies are from the Fermi level, and states are counted down to −12 eV, or −17 for Ti 3d, Zn 3d, In 5s and In 5p. A shell may have gaps between its marks, so its centre is a mean and needn't be a level. Weight in a distant band can pull a mark far out, and the centre too.", "Densities of states are of both spins, and are converged to about 5%, except beside narrow peaks and in dips. Those at the Fermi level are averaged over about 0.1 eV, so beside a steep edge they take in its tail.", "The rest of the states lies in shells that aren't named, such as most elements' outer s, or in no orbital, as between the atoms. Most metals' empty p shells aren't projected on, so their neighbours' counts and shares take in part of that weight.", "These states are calculated without spin–orbit coupling, which would split In 5p and Ir 5d.", "The remaining notes are on the crystal's structure and ground state.", "r²SCAN puts the magnetic metals Cr, Fe and Co too low in energy beside many of their compounds, so one that has been made can seem unstable, most of all where that element is among its competing phases.", "r²SCAN can give a metal moments that are too large, or that the real one lacks, and can choose the wrong order."], "structure": {"cell": {"a": 4.313, "c": 6.111}, "sites": [["Ti", "1a", 0, 0, 0], ["Ti", "1c", 0.5, 0.5, 0.5], ["Co", "2g", 0, 0.5, 0.2385], ["Ir", "2g", 0, 0.5, 0.7602], ["Zn", "1b", 0.5, 0.5, 0], ["In", "1d", 0, 0, 0.5]], "relaxed_in": "r²SCAN", "starting_structure": "a calculated one from the Open Quantum Materials Database"}, "values": {"filled_shells": {"Ti 3d": {"electrons_per_atom": 2.9, "centre_eV": -2.36, "lower_mark_eV": -5.0, "upper_mark_eV": -0.6}, "Co 3d": {"electrons_per_atom": 7.9, "centre_eV": -1.94, "lower_mark_eV": -3.6, "upper_mark_eV": -0.7}, "Ir 5d": {"electrons_per_atom": 8.1, "centre_eV": -3.03, "lower_mark_eV": -5.0, "upper_mark_eV": -1.3}, "Zn 3d": {"electrons_per_atom": 9.9, "centre_eV": -7.0, "lower_mark_eV": -7.1, "upper_mark_eV": -6.2}, "In 5s": {"electrons_per_atom": 1.2, "centre_eV": -7.04, "lower_mark_eV": -8.9, "upper_mark_eV": -2.2}, "In 5p": {"electrons_per_atom": 2.7, "centre_eV": -3.68, "lower_mark_eV": -6.3, "upper_mark_eV": -0.8}}, "states_at_the_fermi_level_per_eV_per_atom": 0.3, "mean_states_per_eV_per_atom_in_ranges_from_the_fermi_level": {"−1.5 to 0 eV": 0.97, "−0.3 to 0 eV": 0.34, "0 to 0.3 eV": 0.29, "0 to 1.5 eV": 0.45}, "shares_at_the_fermi_level_percent": {"Ti 3d": 34, "Co 3d": 21, "Ir 5d": 19, "In 5p": 7, "In 5s": 1, "the rest": 17}, "states_at_the_fermi_level_per_eV_per_atom_of_its_element": {"Ti 3d": 0.41, "Co 3d": 0.25, "Ir 5d": 0.23, "Zn 3d": 0.011, "In 5s": 0.02, "In 5p": 0.16}}, "ground_state": {"method": "r²SCAN", "program": "our DFT code", "energy_above_hull_meV_per_atom": 18, "magnetic_order": "antiferromagnetic"}, "notes_on_the_results": {"notes": ["Within 1.5 eV of the Fermi level the density of states, per eV and atom and averaged over about 0.1 eV, is highest (1.74) at the upper end of that range. Within 1.5 eV of the Fermi level it is lowest (0.11) at +1.15 eV."]}, "run_times": {"this_property": ["Our DFT code, r²SCAN single point with density of states (8 atoms, 384 k-points, 2,475-point k-mesh for the density of states, spin-polarised): 99 s on 16 vCPUs (AMD EPYC)."]}}